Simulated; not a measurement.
{"formula": "Sr8CaP6", "space_group": "R-3", "property": "electric field gradients and quadrupole couplings", "method": {"name": "r²SCAN+rVV10", "program": "dft", "known_error": "In our tests on 74 crystals, 83 quadrupole couplings of various elements lay typically 10% from the measured ones, and within 25% four times in five, though small ones can be far off."}, "notes": ["The gradients are for atoms at rest. Vzz is the tensor's principal value of largest size. A coupling is the size of eQVzz/h, for the isotope's tabulated quadrupole moment Q (Stone, IAEA, INDC(NDS)-0833, 2021). A site's number counts its element's sites in the structure's order."], "caution": "The crystal's structure or ground state is in some doubt; see the notes after the results.", "values": {"sites": {"Sr1": {"Vzz_1e21_V_per_m2": 4.61, "asymmetry": 0.0, "isotope": "87Sr", "quadrupole_coupling_size_MHz": 34.0, "highest_NQR_line_MHz": 5.67}, "Sr2": {"Vzz_1e21_V_per_m2": 1.02, "asymmetry": 0.15, "isotope": "87Sr", "quadrupole_coupling_size_MHz": 7.51, "highest_NQR_line_MHz": 1.25}, "Ca": {"Vzz_1e21_V_per_m2": 1.55, "asymmetry": 0.0, "Vzz_axis": "along c", "isotope": "43Ca", "quadrupole_coupling_size_MHz": 1.53, "highest_NQR_line_MHz": 0.327}, "P": {"Vzz_1e21_V_per_m2": 0.85, "asymmetry": 0.13}}}, "structure": {"cell": {"a": 8.812, "c": 19.887}, "sites": [["Sr", "6c", 0, 0, 0.3335], ["Sr", "18f", 0.0004, 0.3334, 0.8959], ["Ca", "3a", 0, 0, 0], ["P", "18f", 0.0004, 0.3302, 0.0717]], "relaxed_in": "r²SCAN+rVV10", "starting_structure": "a calculated one from the Alexandria database"}, "ground_state": {"method": "r²SCAN+rVV10", "program": "dft", "energy_above_hull_meV_per_atom": 37, "magnetic_order": "none"}, "notes_on_the_results": {"notes": ["The remaining notes are on the crystal's structure and ground state.", "At its size, the gap in r²SCAN+rVV10 is typically 20 to 40% too narrow, by our tests, and can be under half the real one."]}, "run_times": {"this_property": ["r²SCAN+rVV10 single point with electric field gradients (15 atoms, 98 k-points): 10 s on 16 vCPUs (AMD EPYC)."]}}